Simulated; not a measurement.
{"formula": "ScHfCu2Sn2", "space_group": "P3m1", "property": "plasma frequency and Fermi velocity", "method": {"name": "r²SCAN", "program": "The DFT code and BoltzTraP2 26.3.1", "known_error": "In our tests on 28 metals, its plasma frequencies missed the measured ones by 13% in the median and were mostly too high, most of all in the magnets Fe and FeSn, at 1.7 and 2.6 times the measured."}, "notes": ["BoltzTraP2 interpolated the bands from 572 irreducible k-points. The sums over the Fermi surface are at 300 K, without spin–orbit coupling. The plasma frequency is Drude's, unscreened. All electrons are taken to have one mean free path λ, which isn't calculated. Correlations that make electrons heavier are left out."], "values": {"plasma_frequency_eV": 2.94, "rms_fermi_velocity_1e5_m_per_s": 4.06, "resistivity_times_mean_free_path_1e-16_ohm_m2": 23.4, "lowest_plasma_frequency_eV": 2.78, "highest_plasma_frequency_eV": 3.02, "resistivity_times_mean_free_path_along_best_axis_1e-16_ohm_m2": 22.4, "resistivity_times_mean_free_path_along_worst_axis_1e-16_ohm_m2": 25.7}, "structure": {"cell": {"a": 4.41, "c": 6.665}, "sites": [["Sc", "1a", 0, 0, 0], ["Hf", "1a", 0, 0, 0.4994], ["Cu", "1b", "1/3", "2/3", 0.1754], ["Cu", "1c", "2/3", "1/3", 0.6624], ["Sn", "1b", "1/3", "2/3", 0.7617], ["Sn", "1c", "2/3", "1/3", 0.2569]], "relaxed_in": "r²SCAN", "starting_structure": "a calculated one from the Open Quantum Materials Database"}, "ground_state": {"method": "r²SCAN", "program": "dft", "energy_above_hull_meV_per_atom": 14, "magnetic_order": "none"}, "notes_on_the_results": {"notes": ["The plasma frequency is 3.02 eV in the ab plane and 2.78 along c, with a root mean square of 2.94. On their own k-mesh, these sums have 0.38 states per eV and atom at the Fermi level.", "The resistivity times λ is 22.4 × 10⁻¹⁶ Ω m² in the ab plane and 25.7 along c, with a harmonic mean of 23.4."]}, "run_times": {"this_property": ["r²SCAN single point with band energies, 2 runs (6 atoms, 450 k-points): 17 s (bands at 82 k-points) and 28 s (bands at 238 k-points) on 4 vCPUs (AMD EPYC).", "r²SCAN single point with band energies, 3 runs (6 atoms, 450 k-points): from 14 s to 17 s (both of those: bands at 320 k-points) on 16 vCPUs (AMD EPYC), summing to 48 s.", "BoltzTraP2, band interpolation and Boltzmann transport, 3 runs (6 atoms, 4 bands): from 3 s (82 irreducible k-points) to 4 s (572 irreducible k-points) on 4 vCPUs (AMD EPYC), summing to 11 s.", "Together these used 17 vCPU-minutes."]}}